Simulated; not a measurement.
{"fragment": "Ir(C2H4)Cl2", "formula": "IrC2H4Cl2", "face": "Ir(111)", "about": "Part of a network of reactions for the thermal atomic layer deposition of Ir on itself. The slab was cut from the crystal at rev-vdW-DF2's lattice (a = 3.859 Å), and is 11.1 Å thick, with its lowest 67% of atoms held. In rev-vdW-DF2's tests of this slab with Cl, CO and an adatom, a finer k-mesh than the energies' moved an energy of adsorption by up to 0.02 eV (1.0%), a wider cell (where the site was the same) by 0.05 eV (2.3%), and more held layers by 0.06 eV (2.9%), where the percentages are of those energies' mean size.", "method": "Plane-wave PAW DFT. rev-vdW-DF2 made the structures and vibrations, from starts that learned potentials proposed, and r²SCAN+rVV10, optB88-vdW and RPBE are single points on those structures. optB88-vdW is close kin to rev-vdW-DF2, so their agreement shows little, and RPBE has no dispersion, so it binds large fragments too weakly. A star marks what is adsorbed. Each fragment is alone in its cell on a clean face, where a film that grows is crowded and rough. Energies are electronic, with no zero-point energy unless they say so. The slab is Ir96, with its lowest 64 atoms held, in a cell of 1.03 nm² by 30 Å, with a dipole correction. Its k-mesh is 2×2 shifted for structures and 3×3 shifted for energies, which are extrapolated from a Gaussian smearing of 0.2 eV. Each energy had a search for lower electronic states. rev-vdW-DF2's also tested for a magnet, and the other methods have spin only where it found one. Free molecules and solids were relaxed in rev-vdW-DF2 too, in cells and meshes of their own, and each method has one cutoff for them and the slab. Atoms count as bonded within 1.22 times the sum of their covalent radii plus 0.1 Å, and hollows of different stacking aren't told apart. Wavenumbers are with the slab held still, so by the reduced mass the stretch of a bond to one of its atoms is too low, by up to about half where that atom is much the lighter.", "search": "The learned potential PET-MAD relaxed 112 starts, which were made by docking it at random sites. It then tried 96 changes to the lowest. Another learned potential relaxed 144 more starts. DFT relaxed 5 of the proposed structures.", "known_errors": ["Against 9 binding energies of H, O and small molecules on Ru, Rh and Ir, derived from measurements, the mean absolute error was 0.33 eV (29% of the mean size) in rev-vdW-DF2, 0.49 (43%) in r²SCAN+rVV10, 0.33 (29%) in optB88-vdW and 0.29 (25%) in RPBE. In rev-vdW-DF2, all of them were too strong. RPBE's error is mostly that of NH₃ and two alkanes, which it binds too weakly or not at all. In rev-vdW-DF2, 7 differences between them of over 0.2 eV (0.61 on average) were 25% off, and 100% had the right sign. So rev-vdW-DF2 missed our pass mark (0.2 eV and 25%, with differences under 50% off and 85% right in sign). Trends between faces are barely tested. No measured case had a halogen, a precursor or a large ligand, or was on Mo or a compound.", "In all 26 whole reactions that were checked against tabulated enthalpies (of metal halides, carbonyls and RuO₄), all four methods put the way from the gaseous precursor to the film too far uphill, by a mean 1.6 to 1.9 eV a molecule (47% to 57% of the mean size). Their spread doesn't show this error, and how it's shared among the steps is unknown.", "A random 75 early fragments were searched again, about three times as hard and from another seed. In rev-vdW-DF2 that found a state over 0.1 eV lower (3% of a mean formation energy) in 6 of them, by at most 0.8 eV. The larger ones among them had had about 50 to 65 starts on PET-MAD, where later ones have 112."], "first_starts_that_became_something_else_on_PET-MAD": {"Ir(C2H4)Cl* + Cl*": 13, "IrH(CH2CH)Cl2*": 3, "IrH(CH2CH)Cl* + Cl*": 2, "Ir(CH2CH)Cl2* + H*": 2, "others": 1}, "formation_energy_eV": {"reaction": "Ir(solid) + 2 CH4(g) + 2 HCl(g) → Ir(C2H4)Cl2* + 3 H2(g)", "rev-vdW-DF2": 0.46, "r²SCAN+rVV10": 0.26, "optB88-vdW": 0.31, "RPBE": 1.96, "range": "1.70 eV, 227% of their mean size (0.20 eV without RPBE)", "signs": "agree"}, "in_rev-vdW-DF2": {"bonded": "Ir to 2 Ir; Cl to 1 Ir (×2)", "bonds_to_the_slab_Å": {"Ir1–Ir(s)": [2.63, 2.71], "Cl8–Ir(s)": [2.39], "Cl9–Ir(s)": [2.39]}, "own_bonds_Å": {"Ir1–C2": 2.16, "C2–H3": 1.09, "C2–H4": 1.09, "Ir1–C5": 2.16, "C2–C5": 1.42, "C5–H6": 1.09, "C5–H7": 1.09, "Ir1–Cl8": 2.31, "Ir1–Cl9": 2.32}, "bader_charge_e": -0.21, "bader_charges_e": {"Ir1": 0.47, "C2": -0.1, "H3": 0.04, "H4": 0.04, "C5": -0.07, "H6": 0.05, "H7": 0.05, "Cl8": -0.34, "Cl9": -0.34}, "work_function_eV": {"clean": 5.75, "with_it": 5.0}, "d_band_centre_of_the_bonded_atoms_when_clean_eV": -2.13, "largest_move_of_a_slab_atom_Å": 0.08, "wavenumbers_cm-1": "35 56 65 105 124 136 142 149 241 245 282 299 375 474 708 805 906 944 981 1177 1195 1419 1478 3013 3019 3088 3108", "poses_and_their_eV_above_it_on_the_structures_mesh": [["Ir to 2 Ir; Cl to 1 Ir (×2)", 0.0], ["Ir to 2 Ir; Cl to 1 Ir (×2)", 0.03]], "structure_Å": "Ir1 0.00 0.00 2.34; C2 -0.40 -0.68 4.35; H3 -1.07 0.01 4.87; H4 0.54 -0.90 4.87; C5 -0.93 -1.62 3.43; H6 -2.00 -1.64 3.22; H7 -0.39 -2.55 3.22; Cl8 2.05 -1.07 2.43; Cl9 -1.96 1.23 2.43; Ir(s) -0.63 -1.14 0.06; Ir(s) 0.75 1.27 0.07; Ir(s) 2.16 -1.13 0.05; Ir(s) -2.02 1.28 0.04"}, "doubts": ["Some of these results are doubtful; see the notes after them."], "notes_on_the_results": {"doubts": ["In DFT 3 of its 5 starts didn't stay whole, and the lowest of those became Ir(CH2CH)Cl2* + H*, so this minimum may be a high and short-lived one, whose energy is no guide to how strongly the face binds it."]}, "run_times": ["a search for a fragment's poses with the learned potential PET-MAD (105 atoms): 1,405 s on 16 vCPUs (Intel Xeon).", "relaxations with a learned potential, and not DFT (105 atoms): 45 s on one shared H100.", "rev-vdW-DF2 relaxation of a slab, 6 runs (96 to 105 atoms): 58 to 1,065 s each on 16 vCPUs (AMD EPYC, Intel Xeon).", "rev-vdW-DF2 single point on a slab, with a search for lower electronic states, 3 runs (96 to 105 atoms): 37 to 1,015 s each on 16 vCPUs (AMD EPYC).", "r²SCAN+rVV10 single point on a slab, with a search for lower electronic states, 2 runs (96 to 105 atoms): 276 to 546 s each on 16 vCPUs (AMD EPYC, Intel Xeon).", "optB88-vdW single point on a slab, with a search for lower electronic states, 2 runs (96 to 105 atoms): 70 to 148 s each on 16 vCPUs (AMD EPYC).", "RPBE single point on a slab, with a search for lower electronic states, 2 runs (96 to 105 atoms): 52 to 64 s each on 16 vCPUs (AMD EPYC).", "rev-vdW-DF2 force constants of an adsorbate by finite differences in the DFT code, 2 runs (105 atoms): 690 to 825 s each on 16 vCPUs (AMD EPYC)."]}